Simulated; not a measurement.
{"material": "amorphous Ta₀.₆Si₀.₄O₂.₃ on monolayer MoTe₂", "family": "amorphous insulators on monolayer channels", "design": {"channel": "MoTe2", "host": "Ta", "guest": "Si", "share": 0.4, "nitrogen": 0}, "what": "one periodic stack of amorphous Ta₀.₆Si₀.₄O₂.₃ and monolayer MoTe₂, with two interfaces", "formula": "Mo12Ta26H8O103Si17Te24", "method": "A stack is periodic, with one perfect trigonal prismatic sheet of 12 formula units between the two faces of a film of the insulator. The film was melted and quenched alone by the learned potential PET-MAD, with every mass set to 25 u, and four hydrogens on each face, which extra anions balance (two H₂O in an oxide). Restraints kept it within 21 Å, the anions apart, and each hydrogen on an anion near its face. That potential, with D3's dispersion, laid the sheet on the film and set the stack's height. Then r²SCAN+rVV10 relaxed its atoms for up to about eight steps at Γ, and r²SCAN at one other k-point lined up the sheet and the film's middle by the potentials at their atoms. The insulator's edges are medians over 6 cells of the glass alone, which PET-MAD quenched and r²SCAN relaxed. They are from PBE0 with 1/ε∞ of exact exchange, in one snapshot of PET-MAD's zero-point and 300 K vibrations. The sheet is cut from the 2H crystal, as r²SCAN+rVV10 relaxes that. Its edges are the free sheet's in HSE06, each moved as spin–orbit coupling moves r²SCAN's. The code is our DFT code, but for the crystal, the spin–orbit shifts and the glass's ε∞, which are VASP's.", "check_against_measurements": {"summary": "This method failed its check, against 20 barriers for holes by photoemission on MoS₂ and WS₂ of one or more layers. A change of insulator was 1.31 eV off (root mean square), where 0.5 was allowed and predicting no change gives 1.28. The values were 1.0 eV off, and the worst, one each of TiO₂ and ZnO, 2.5 eV. Three changes of channel on silica were 0.95 eV off, against 0.57. Six conduction edges by internal photoemission were from 0.4 eV too low to 1.4 eV too high. These figures are from before hydrogen was tethered to the anions in the melt. The channel's gap, which the barrier for electrons subtracts, is unchecked, as are the density, the permittivity and the bonds.", "properties": {}}, "caveats": ["The barriers rest on the dipoles of the film's faces, which the potential and the assumed amount of hydrogen set, and the standard errors leave that out. The potential feels no long-range field, and nothing keeps a film unpolarised. So a stack's barriers are for the film's middle, between faces whose own can differ by 2 eV. An insulator that is grown on a sheet may meet it quite differently, and its screening of the sheet's gap isn't included.", "A stack has a gap if r²SCAN gives it over 0.3 eV at its one k-point. The others are averaged in, and the mean is unsound if they are the majority.", "By our own rule, a cell is partly crystallised if its cations' strongest Bragg peak is over half a perfect crystal's. Glassy ones have 0.15 to 0.4 of it, and some lie between.", "The hybrid's gaps of these glasses can miss those of real films by about 2 eV either way. Silica's is 9.9 eV against a measured 8.9 (Afanas'ev and Stesmans, 2000).", "The quick quench leaves defects in some films, such as molecules of water, or silicon with under four anions."], "this_stack": {"electron_barrier_ev": 0.335, "hole_barrier_ev": 4.668, "r2scan_gap_at_one_k_point_ev": 0.903}, "mean_of_all_stacks": {"electron_barrier_ev": 0.659, "hole_barrier_ev": 4.347, "percent_with_a_gap": 93.75}, "partly_crystallised": false, "strongest_bragg_peak_of_the_cations": 0.196, "closest_pair_across_without_hydrogen": {"atoms": "Te–O", "angstrom": 3.07}, "hydrogens_on_no_anion": 0, "oxygens_with_two_or_more_hydrogens": 1, "silicons_with_under_four_anions": 0, "quench_ps": 13.8, "structure_from_learned_potential": {"lattice_angstrom": [[12.271, 0.0, 0.0], [-6.135, 10.627, 0.0], [0.0, 0.0, 27.304]], "sites_fractional": [["Mo", 0.1752, 0.6946, 0.0614], ["Te", 0.8422, 0.3618, 0.9949], ["Te", 0.8442, 0.3628, 0.1271], ["Mo", 0.3424, 0.0283, 0.0621], ["Te", 0.0092, 0.6952, 0.9954], ["Te", 0.0088, 0.6958, 0.1267], ["Mo", 0.1757, 0.1958, 0.0621], ["Te", 0.8428, 0.861, 0.9947], ["Te", 0.8428, 0.862, 0.1265], ["Mo", 0.344, 0.529, 0.0607], ["Te", 0.0099, 0.1944, 0.9951], ["Te", 0.0069, 0.1947, 0.1266], ["Mo", 0.5089, 0.8618, 0.0611], ["Te", 0.1763, 0.5285, 0.9952], ["Te", 0.1764, 0.527, 0.1259], ["Mo", 0.5099, 0.3617, 0.0616], ["Te", 0.1776, 0.0312, 0.9965], ["Te", 0.1747, 0.028, 0.1276], ["Mo", 0.6763, 0.6951, 0.0609], ["Te", 0.343, 0.3609, 0.9957], ["Te", 0.3433, 0.363, 0.1272], ["Mo", 0.8425, 0.0281, 0.0605], ["Te", 0.5102, 0.6961, 0.9951], ["Te", 0.5097, 0.6954, 0.1267], ["Mo", 0.6766, 0.1961, 0.0612], ["Te", 0.3414, 0.8616, 0.9957], ["Te", 0.3415, 0.8603, 0.1274], ["Mo", 0.8428, 0.5286, 0.0611], ["Te", 0.5084, 0.1942, 0.9959], ["Te", 0.5101, 0.1951, 0.1274], ["Mo", 0.0095, 0.8625, 0.0609], ["Te", 0.6757, 0.5276, 0.9953], ["Te", 0.6769, 0.529, 0.1271], ["Mo", 0.0089, 0.3613, 0.0606], ["Te", 0.6755, 0.0287, 0.9954], ["Te", 0.6765, 0.0295, 0.1261], ["O", 0.1123, 0.2453, 0.7728], ["O", 0.9118, 0.2912, 0.673], ["Ta", 0.9337, 0.7706, 0.297], ["O", 0.2358, 0.6408, 0.7637], ["O", 0.0281, 0.0507, 0.4157], ["O", 0.3392, 0.9543, 0.484], ["Si", 0.1252, 0.5484, 0.7267], ["Ta", 0.2052, 0.185, 0.6529], ["O", 0.1001, 0.7575, 0.6262], ["Si", 0.0416, 0.4882, 0.2673], ["O", 0.6502, 0.6837, 0.6675], ["O", 0.2624, 0.5098, 0.3754], ["Si", 0.7717, 0.9295, 0.4979], ["Si", 0.4791, 0.8418, 0.6603], ["Ta", 0.8402, 0.3529, 0.6292], ["O", 0.7086, 0.6199, 0.5892], ["O", 0.6717, 0.4383, 0.3916], ["Ta", 0.3047, 0.0155, 0.7388], ["O", 0.1548, 0.57, 0.3063], ["Ta", 0.6703, 0.7624, 0.5984], ["O", 0.9077, 0.4514, 0.2909], ["Ta", 0.7292, 0.3519, 0.4415], ["O", 0.8927, 0.4888, 0.4611], ["Si", 0.243, 0.6365, 0.5177], ["O", 0.501, 0.7164, 0.4065], ["O", 0.8479, 0.8379, 0.2566], ["O", 0.4899, 0.6279, 0.5861], ["O", 0.4485, 0.7638, 0.7122], ["Si", 0.5398, 0.1066, 0.6601], ["O", 0.5941, 0.8463, 0.6288], ["O", 0.7333, 0.905, 0.4402], ["O", 0.9954, 0.4986, 0.6086], ["O", 0.441, 0.1169, 0.6986], ["O", 0.5552, 0.1933, 0.4291], ["O", 0.5445, 0.9859, 0.6793], ["O", 0.4174, 0.3822, 0.4024], ["O", 0.4908, 0.9158, 0.4198], ["Si", 0.5645, 0.3462, 0.5407], ["Si", 0.4053, 0.761, 0.4238], ["O", 0.0931, 0.721, 0.4607], ["O", 0.8069, 0.2542, 0.5716], ["Ta", 0.0777, 0.9442, 0.8501], ["O", 0.1858, 0.5656, 0.6726], ["O", 0.6949, 0.5525, 0.7174], ["O", 0.1206, 0.154, 0.505], ["O", 0.9759, 0.2776, 0.5084], ["Ta", 0.9846, 0.2366, 0.7245], ["O", 0.0203, 0.5893, 0.7204], ["O", 0.6292, 0.5175, 0.8424], ["O", 0.2488, 0.9821, 0.5612], ["O", 0.5061, 0.6634, 0.8632], ["Ta", 0.4321, 0.0288, 0.4296], ["Si", 0.538, 0.806, 0.8479], ["O", 0.6816, 0.9181, 0.2346], ["O", 0.2645, 0.1945, 0.7185], ["O", 0.1298, 0.9631, 0.4622], ["O", 0.0632, 0.5454, 0.3939], ["O", 0.5334, 0.8817, 0.8951], ["Ta", 0.6711, 0.8113, 0.3818], ["Ta", 0.0047, 0.8503, 0.616], ["O", 0.7949, 0.8101, 0.747], ["O", 0.0349, 0.3577, 0.2492], ["O", 0.8445, 0.6126, 0.3241], ["O", 0.0663, 0.898, 0.3383], ["O", 0.8342, 0.8779, 0.3468], ["O", 0.8509, 0.8544, 0.6054], ["O", 0.852, 0.0969, 0.7559], ["O", 0.2413, 0.3364, 0.6218], ["Ta", 0.1538, 0.0226, 0.3837], ["O", 0.7968, 0.3974, 0.7699], ["O", 0.6774, 0.814, 0.5317], ["O", 0.436, 0.7952, 0.809], ["O", 0.6457, 0.6497, 0.366], ["O", 0.485, 0.4384, 0.639], ["O", 0.1267, 0.5305, 0.4842], ["O", 0.1505, 0.9372, 0.7055], ["O", 0.1273, 0.8927, 0.9014], ["O", 0.3328, 0.1186, 0.7931], ["O", 0.6123, 0.4272, 0.3029], ["O", 0.9099, 0.9419, 0.5001], ["O", 0.799, 0.4748, 0.6632], ["O", 0.8933, 0.0984, 0.8507], ["O", 0.0008, 0.9931, 0.7689], ["Ta", 0.1614, 0.8541, 0.5111], ["Ta", 0.8445, 0.9696, 0.8033], ["O", 0.2322, 0.1746, 0.3551], ["O", 0.462, 0.1965, 0.5354], ["O", 0.4686, 0.0659, 0.6077], ["O", 0.0506, 0.1741, 0.6791], ["Si", 0.1915, 0.5866, 0.3635], ["Ta", 0.1703, 0.6521, 0.6174], ["O", 0.6448, 0.8952, 0.3294], ["Ta", 0.272, 0.3621, 0.3634], ["O", 0.2485, 0.5797, 0.5705], ["Ta", 0.5511, 0.4744, 0.3567], ["Ta", 0.3865, 0.4588, 0.5827], ["O", 0.1261, 0.2014, 0.2342], ["O", 0.0236, 0.7535, 0.2511], ["O", 0.4775, 0.4116, 0.5427], ["Ta", 0.7948, 0.9417, 0.2869], ["O", 0.2924, 0.7267, 0.3848], ["O", 0.3402, 0.8877, 0.7506], ["Si", 0.0397, 0.5722, 0.4497], ["O", 0.3453, 0.7873, 0.6322], ["Si", 0.6799, 0.6796, 0.7246], ["O", 0.6662, 0.2546, 0.2956], ["O", 0.3033, 0.0073, 0.3878], ["Ta", 0.1371, 0.312, 0.4905], ["O", 0.9285, 0.7705, 0.6782], ["O", 0.1206, 0.8792, 0.7949], ["Ta", 0.658, 0.5088, 0.6401], ["O", 0.0948, 0.0235, 0.6235], ["O", 0.3589, 0.7138, 0.48], ["O", 0.1643, 0.3127, 0.4261], ["O", 0.3363, 0.1787, 0.6172], ["O", 0.2007, 0.7332, 0.5426], ["O", 0.1247, 0.2946, 0.3222], ["O", 0.6732, 0.8734, 0.8201], ["Ta", 0.7618, 0.4147, 0.3272], ["Ta", 0.8476, 0.5311, 0.7346], ["Ta", 0.2414, 0.219, 0.7905], ["O", 0.6743, 0.2292, 0.6573], ["O", 0.3633, 0.3783, 0.8126], ["O", 0.7997, 0.3381, 0.3795], ["O", 0.5596, 0.6285, 0.7614], ["Si", 0.367, 0.7707, 0.7575], ["O", 0.6524, 0.3953, 0.4936], ["O", 0.0672, 0.5748, 0.2193], ["Ta", 0.9846, 0.8399, 0.7424], ["O", 0.0611, 0.4074, 0.7473], ["O", 0.6455, 0.3809, 0.5918], ["O", 0.3889, 0.9925, 0.8849], ["O", 0.7777, 0.0546, 0.5193], ["O", 0.7539, 0.2309, 0.4768], ["Si", 0.8253, 0.2035, 0.5195], ["Ta", 0.5109, 0.542, 0.8213], ["Si", 0.0403, 0.0259, 0.4732], ["O", 0.4041, 0.4451, 0.3171], ["O", 0.9029, 0.6821, 0.774], ["O", 0.0142, 0.8124, 0.5472], ["O", 0.2814, 0.4247, 0.5227], ["Si", 0.3773, 0.1029, 0.5792], ["O", 0.166, 0.1247, 0.8488], ["O", 0.9031, 0.8892, 0.8515], ["O", 0.916, 0.1123, 0.2807], ["Si", 0.051, 0.2442, 0.2719], ["H", 0.597, 0.2458, 0.2761], ["H", 0.216, 0.2553, 0.234], ["H", 0.0586, 0.6486, 0.2275], ["H", 0.5986, 0.9061, 0.239], ["H", 0.4825, 0.9228, 0.8909], ["H", 0.3956, 0.0439, 0.8571], ["H", 0.8898, 0.1732, 0.8434], ["H", 0.2992, 0.9473, 0.8928]]}, "structure_after_r2scan": {"lattice_angstrom": [[12.271, 0.0, 0.0], [-6.135, 10.627, 0.0], [0.0, 0.0, 27.304]], "sites_fractional": [["Mo", 0.1945, 0.7454, 0.0568], ["Te", 0.8599, 0.4128, 0.9906], ["Te", 0.8598, 0.4114, 0.1233], ["Mo", 0.3596, 0.0785, 0.0571], ["Te", 0.0259, 0.7445, 0.9914], ["Te", 0.0275, 0.7458, 0.1224], ["Mo", 0.1939, 0.2471, 0.0576], ["Te", 0.8598, 0.9114, 0.9906], ["Te", 0.8621, 0.9138, 0.1236], ["Mo", 0.3606, 0.5769, 0.0571], ["Te", 0.0267, 0.2456, 0.9912], ["Te", 0.0247, 0.2462, 0.1222], ["Mo", 0.5268, 0.9134, 0.0572], ["Te", 0.1948, 0.5788, 0.9908], ["Te", 0.1954, 0.5784, 0.122], ["Mo", 0.5263, 0.4124, 0.0576], ["Te", 0.1932, 0.0815, 0.992], ["Te", 0.1932, 0.0786, 0.123], ["Mo", 0.6961, 0.7464, 0.0581], ["Te", 0.3607, 0.4117, 0.9909], ["Te", 0.3599, 0.4118, 0.1238], ["Mo", 0.8595, 0.0776, 0.0567], ["Te", 0.5284, 0.7451, 0.9931], ["Te", 0.5268, 0.7458, 0.1228], ["Mo", 0.6943, 0.2465, 0.0568], ["Te", 0.3606, 0.9124, 0.9912], ["Te", 0.3595, 0.912, 0.1232], ["Mo", 0.8596, 0.5775, 0.0574], ["Te", 0.5264, 0.2458, 0.9913], ["Te", 0.5269, 0.2451, 0.1228], ["Mo", 0.0264, 0.9126, 0.0569], ["Te", 0.6935, 0.5791, 0.9918], ["Te", 0.6942, 0.5785, 0.1237], ["Mo", 0.0261, 0.4132, 0.0566], ["Te", 0.6936, 0.0794, 0.9911], ["Te", 0.6942, 0.0802, 0.1226], ["O", 0.1044, 0.2484, 0.7672], ["O", 0.8847, 0.2613, 0.6685], ["Ta", 0.9172, 0.7563, 0.2992], ["O", 0.2351, 0.5995, 0.7647], ["O", 0.0213, 0.045, 0.4167], ["O", 0.3337, 0.9446, 0.4829], ["Si", 0.1148, 0.5309, 0.7286], ["Ta", 0.2023, 0.1795, 0.6564], ["O", 0.0887, 0.7387, 0.6252], ["Si", 0.0278, 0.4768, 0.2651], ["O", 0.6538, 0.6742, 0.6708], ["O", 0.2438, 0.4949, 0.3769], ["Si", 0.7642, 0.9155, 0.4991], ["Si", 0.4677, 0.8193, 0.6617], ["Ta", 0.8163, 0.3352, 0.6275], ["O", 0.7161, 0.6125, 0.5938], ["O", 0.6565, 0.4157, 0.3938], ["Ta", 0.2897, 0.9722, 0.7513], ["O", 0.1411, 0.5564, 0.3048], ["Ta", 0.6674, 0.748, 0.6005], ["O", 0.8937, 0.4439, 0.2882], ["Ta", 0.729, 0.3387, 0.4403], ["O", 0.8846, 0.4875, 0.4594], ["Si", 0.2316, 0.6296, 0.5157], ["O", 0.4891, 0.7006, 0.4051], ["O", 0.8305, 0.8196, 0.2576], ["O", 0.4875, 0.6023, 0.5904], ["O", 0.4421, 0.7349, 0.7115], ["Si", 0.5215, 0.0841, 0.6696], ["O", 0.5828, 0.8256, 0.629], ["O", 0.7205, 0.8877, 0.4423], ["O", 0.9761, 0.4779, 0.6092], ["O", 0.43, 0.0879, 0.7138], ["O", 0.5566, 0.1781, 0.4322], ["O", 0.5334, 0.9622, 0.6825], ["O", 0.4018, 0.3606, 0.4036], ["O", 0.4805, 0.9025, 0.4175], ["Si", 0.5837, 0.3327, 0.5468], ["Si", 0.3951, 0.7478, 0.421], ["O", 0.087, 0.7176, 0.46], ["O", 0.7855, 0.2365, 0.5695], ["Ta", 0.1189, 0.9727, 0.8458], ["O", 0.1662, 0.546, 0.6728], ["O", 0.7019, 0.5504, 0.7225], ["O", 0.1153, 0.1396, 0.5074], ["O", 0.9781, 0.2652, 0.5177], ["Ta", 0.9664, 0.2194, 0.7203], ["O", 0.0293, 0.5971, 0.7292], ["O", 0.6306, 0.4936, 0.8369], ["O", 0.2476, 0.9813, 0.5595], ["O", 0.5315, 0.6573, 0.8695], ["Ta", 0.4257, 0.0178, 0.4282], ["Si", 0.5509, 0.7915, 0.8493], ["O", 0.6785, 0.9188, 0.2336], ["O", 0.2661, 0.201, 0.7191], ["O", 0.1226, 0.9537, 0.4615], ["O", 0.0525, 0.5427, 0.3919], ["O", 0.5482, 0.8809, 0.8913], ["Ta", 0.6636, 0.7959, 0.3828], ["Ta", 0.9999, 0.8396, 0.6177], ["O", 0.8026, 0.808, 0.7488], ["O", 0.0185, 0.3436, 0.2503], ["O", 0.8276, 0.5979, 0.3274], ["O", 0.0544, 0.8838, 0.3399], ["O", 0.8226, 0.8599, 0.347], ["O", 0.8475, 0.8482, 0.6084], ["O", 0.8486, 0.0772, 0.7546], ["O", 0.2484, 0.3392, 0.6296], ["Ta", 0.1438, 0.0123, 0.3831], ["O", 0.8001, 0.3948, 0.779], ["O", 0.6732, 0.8004, 0.5343], ["O", 0.4415, 0.7554, 0.8092], ["O", 0.6372, 0.6318, 0.3719], ["O", 0.4989, 0.4204, 0.6449], ["O", 0.1144, 0.5245, 0.4827], ["O", 0.1591, 0.921, 0.7075], ["O", 0.1782, 0.9342, 0.897], ["O", 0.2785, 0.0859, 0.7988], ["O", 0.5983, 0.4134, 0.3049], ["O", 0.9027, 0.9288, 0.5003], ["O", 0.7997, 0.4619, 0.6719], ["O", 0.8919, 0.0911, 0.8514], ["O", 0.0153, 0.9921, 0.7656], ["Ta", 0.1578, 0.8496, 0.5107], ["Ta", 0.8562, 0.9643, 0.8058], ["O", 0.2177, 0.164, 0.354], ["O", 0.4832, 0.1824, 0.5452], ["O", 0.4364, 0.0401, 0.6203], ["O", 0.043, 0.165, 0.6752], ["Si", 0.1787, 0.5754, 0.3616], ["Ta", 0.1579, 0.6326, 0.6167], ["O", 0.6343, 0.8771, 0.3304], ["Ta", 0.2579, 0.3491, 0.3644], ["O", 0.2304, 0.5644, 0.5674], ["Ta", 0.5387, 0.4579, 0.3597], ["Ta", 0.3949, 0.4325, 0.5874], ["O", 0.1077, 0.1854, 0.235], ["O", 0.0072, 0.7351, 0.255], ["O", 0.4961, 0.3971, 0.5478], ["Ta", 0.7797, 0.928, 0.2858], ["O", 0.283, 0.7158, 0.3819], ["O", 0.3286, 0.8436, 0.7548], ["Si", 0.031, 0.569, 0.4478], ["O", 0.3336, 0.7643, 0.6334], ["Si", 0.6848, 0.6766, 0.7287], ["O", 0.6552, 0.2401, 0.2976], ["O", 0.2976, 0.005, 0.3879], ["Ta", 0.1376, 0.3007, 0.4959], ["O", 0.9291, 0.7607, 0.6807], ["O", 0.1233, 0.8579, 0.7947], ["Ta", 0.6707, 0.5076, 0.6475], ["O", 0.0968, 0.0088, 0.629], ["O", 0.3477, 0.7023, 0.4777], ["O", 0.1612, 0.306, 0.4312], ["O", 0.3313, 0.1822, 0.6141], ["O", 0.1957, 0.7289, 0.5422], ["O", 0.1134, 0.2852, 0.3227], ["O", 0.6861, 0.8612, 0.8211], ["Ta", 0.7511, 0.4032, 0.3265], ["Ta", 0.8519, 0.5252, 0.7422], ["Ta", 0.23, 0.2242, 0.7899], ["O", 0.6512, 0.2108, 0.6618], ["O", 0.3614, 0.3801, 0.8105], ["O", 0.8003, 0.3325, 0.378], ["O", 0.5652, 0.6259, 0.7651], ["Si", 0.3645, 0.733, 0.7598], ["O", 0.6624, 0.3761, 0.4979], ["O", 0.0553, 0.5626, 0.2172], ["Ta", 0.9891, 0.8308, 0.7453], ["O", 0.0241, 0.3868, 0.7434], ["O", 0.6746, 0.3802, 0.5962], ["O", 0.3973, 0.98, 0.8571], ["O", 0.7719, 0.0419, 0.52], ["O", 0.7731, 0.2261, 0.472], ["Si", 0.8243, 0.1922, 0.52], ["Ta", 0.5174, 0.5327, 0.824], ["Si", 0.033, 0.0154, 0.4734], ["O", 0.3941, 0.4396, 0.321], ["O", 0.8979, 0.6764, 0.7791], ["O", 0.0127, 0.8096, 0.5481], ["O", 0.2856, 0.4006, 0.5298], ["Si", 0.3728, 0.0937, 0.5837], ["O", 0.1558, 0.1474, 0.85], ["O", 0.9375, 0.8992, 0.8488], ["O", 0.9044, 0.099, 0.2848], ["Si", 0.0363, 0.231, 0.2725], ["H", 0.5897, 0.223, 0.2744], ["H", 0.1805, 0.2482, 0.2175], ["H", 0.0452, 0.6357, 0.2247], ["H", 0.6054, 0.8661, 0.2139], ["H", 0.4966, 0.9195, 0.8857], ["H", 0.4561, 0.0665, 0.8665], ["H", 0.8625, 0.1502, 0.8548], ["H", 0.3264, 0.9557, 0.8801]]}, "definitions": "The barrier for holes is the channel's valence edge less the insulator's, and that for electrons is the insulator's conduction edge less the channel's. By our own rule, the glass's valence edge passes over one filled level for every 20 anions, which in oxides usually puts it 0.2 to 0.7 eV under the highest, and with nitrogen can put it further. Its conduction edge passes over up to as many empty levels that are spread over fewer than ten atoms.", "run_times": ["r²SCAN and HSE06 on the channel in our DFT code, 2 runs (3 to 12 atoms): 17 to 235 s each on 16 vCPUs (AMD EPYC, Intel Xeon).", "melt, quench and vibrations of the glass with PET-MAD, 6 runs (99 atoms): 1,942 to 2,043 s each on 4 vCPUs (AMD EPYC).", "r²SCAN relaxation of the glass in our DFT code, 6 runs (99 atoms): 217 to 488 s each on 16 vCPUs (AMD EPYC, Intel Xeon).", "levels of the glass in our DFT code, once with HSE06 and twice with dielectric-dependent PBE0, 6 runs (99 atoms): 219 to 528 s each on 16 vCPUs (AMD EPYC, Intel Xeon).", "melt and quench of the film with PET-MAD, 16 runs (154 atoms): 1,973 to 4,379 s each on 4 vCPUs (AMD EPYC).", "relaxation of the sheet on the film with PET-MAD and D3, 16 runs (190 atoms): 399 to 1,083 s each on 4 vCPUs (AMD EPYC).", "r²SCAN+rVV10 relaxation of the stack in our DFT code, 16 runs (190 atoms): 108 to 1,097 s each on 16 vCPUs (AMD EPYC, Intel Xeon)."]}